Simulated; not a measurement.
{"formula": "Rh2Pd3Pt3", "space_group": "Immm", "property": "orbital make-up of the electronic states", "method": {"name": "r²SCAN, with Löwdin's projections of the states", "program": "our DFT code", "known_error": "In our tests on 61 crystals, our DFT code and VASP agreed within 0.05 eV on a centre and 1 point on a share nine times in ten, but another choice of orbitals often changes a share by 10 to 60% of itself, and typically moves a centre by 0.1 eV, or by 0.3 for an early metal's d and 0.7 for a metal's p."}, "notes": ["Our DFT code projects the states on free atoms' orbitals, made orthogonal by Löwdin's method, and our own script averages over energy, so counts and shares are approximate.", "A shell's centre is the mean energy of the middle 80% of its filled states, over all its element's atoms, and its marks are the means around their 10% and 90% points. Its count includes its share of the bonds, so a formally empty shell has one too.", "Energies are from the Fermi level, and states are counted down to −12 eV. A shell may have gaps between its marks, so its centre is a mean and needn't be a level. Weight in a distant band can pull a mark far out, and the centre too.", "Densities of states are of both spins, and are converged to about 5%, except beside narrow peaks and in dips. Those at the Fermi level are averaged over about 0.1 eV, so beside a steep edge they take in its tail.", "The rest of the states lies in shells that aren't named, such as most elements' outer s, or in no orbital, as between the atoms. Most metals' empty p shells aren't projected on, so their neighbours' counts and shares take in part of that weight.", "These states are calculated without spin–orbit coupling, which would split Pt 5d.", "The remaining notes are on the crystal's structure and ground state.", "The magnetic orders were compared without spin–orbit coupling, which is strong on Rh, and can change which is lowest.", "r²SCAN can give a metal moments that are too large, or that the real one lacks, and can choose the wrong order."], "values": {"filled_shells": {"Rh 4d": {"electrons_per_atom": 8.1, "centre_eV": -2.8, "lower_mark_eV": -5.4, "upper_mark_eV": -0.5}, "Pd 4d": {"electrons_per_atom": 9.2, "centre_eV": -2.97, "lower_mark_eV": -5.4, "upper_mark_eV": -0.7}, "Pt 5d": {"electrons_per_atom": 8.9, "centre_eV": -3.23, "lower_mark_eV": -5.5, "upper_mark_eV": -0.6}}, "states_at_the_fermi_level_per_eV_per_atom": 1.05, "mean_states_per_eV_per_atom_in_ranges_from_the_fermi_level": {"−1.5 to 0 eV": 1.43, "−0.3 to 0 eV": 1.36, "0 to 0.3 eV": 0.96, "0 to 1.5 eV": 0.66}, "shares_at_the_fermi_level_percent": {"Pt 5d": 36, "Rh 4d": 30, "Pd 4d": 28, "the rest": 6}, "states_at_the_fermi_level_per_eV_per_atom_of_its_element": {"Rh 4d": 1.24, "Pd 4d": 0.79, "Pt 5d": 1.01}}, "structure": {"cell": {"a": 3.872, "b": 3.915, "c": 15.676}, "sites": [["Rh", "4i", 0, 0, 0.2502], ["Pd", "2a", 0, 0, 0], ["Pd", "4j", 0.5, 0, 0.1278], ["Pt", "2c", 0.5, 0.5, 0], ["Pt", "4j", 0.5, 0, 0.372]], "relaxed_in": "r²SCAN", "starting_structure": "a calculated one from the Alexandria database"}, "ground_state": {"method": "r²SCAN", "program": "our DFT code", "energy_above_hull_meV_per_atom": 19, "magnetic_order": "ferromagnetic"}, "notes_on_the_results": {"notes": ["Within 1.5 eV of the Fermi level the density of states, per eV and atom and averaged over about 0.1 eV, is highest (1.68) at −0.35 eV. Within 1.5 eV of the Fermi level it is lowest (0.23) at the upper end of that range."]}, "run_times": {"this_property": ["Our DFT code, r²SCAN single point with density of states (8 atoms, 10×10×10 k-mesh, 18×18×18 k-mesh for the density of states, spin-polarised): 1.8 min on 16 vCPUs (AMD EPYC)."]}}